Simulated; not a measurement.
{"formula": "CrF2", "space_group": "P2_1/c", "property": "relaxed structure and ground state", "method": {"name": "BEEF-vdW", "program": "VASP 6.6.1", "in_general": "The crystal is relaxed with density functional theory in VASP, a plane-wave PAW code, using BEEF-vdW, a nonlocal van der Waals functional that was trained on molecules, solids and surfaces, with spin. DFT starts from a learned potential's guess (PET-MAD or PET-OMat) where that lies near the starting structure, and from the starting structure too where the guess goes far. A few collinear magnetic orders are tried wherever a moment survives, and the relaxation keeps the starting symmetry unless such an order lowers it. All this is at 0 K, for perfectly ordered crystals, without zero-point energy, spin–orbit coupling or a Hubbard U. VASP gives the energies, forces and stresses, and our own optimiser moves the atoms and the cell, with the stress corrected for the finite cutoff."}, "caution": "Some of these results are doubtful; see the notes after them.", "structure": {"cell": {"a": 3.663, "b": 4.798, "c": 5.605, "beta": 120.17}, "sites": [["Cr", "2a", 0, 0, 0], ["F", "4e", 0.2354, 0.2044, 0.7932]], "relaxed_in": "BEEF-vdW", "starting_structure": "a measured one from the Crystallography Open Database", "before_relaxation": {"space_group": "P2_1/c", "cell": {"a": 3.505, "b": 4.718, "c": 5.561, "beta": 122.27}, "sites": [["Cr", "2a", 0, 0, 0], ["F", "4e", 0.253, 0.203, 0.797]]}}, "values": {"volume_Å3_per_atom": 14.19, "density_g_per_cm3": 3.51, "formation_energy_eV_per_atom": -2.452, "band_gap_eV": 0.96, "least_direct_gap_eV": 1.03, "magnetic_order": "ferromagnetic", "net_spin_moment_μB_per_formula_unit": 4.0, "largest_atomic_spin_moment_μB": 3.13}, "measured": ["Measured at an unlisted temperature: a = 3.505 Å, b = 4.718 Å, c = 5.561 Å and β = 122.27° (Wyckoff, Crystal Structures, volume 1, 1963; COD 9009095). The relaxed volume is 9.5% larger. In the measured cell, the relaxed fractional coordinates put every atom within 0.06 Å of its measured place."], "notes_on_the_results": {"notes": ["Relaxed CrF₂: space group P2_1/c, 6 atoms in the primitive cell, 14.19 Å³ per atom, 3.51 g/cm³", "Neighbours: Cr has 6 F (4 at 2.01 and 2 at 2.62 Å). F has 3 Cr (2 at 2.01 and 1 at 2.62 Å, the nearest two 133° apart). The shortest Cr–Cr distance is 3.66 Å.", "The strongest bonds, judged by their lengths, form layers, and the shortest contact between those is Cr–F at 2.62 Å. The longer bonds between the layers would make it count as three-dimensional if all were about 0.1 Å shorter, so calling it layered says little about how firmly the layers hold.", "Formation energy: −2.452 eV per atom, from antiferromagnetic bcc Cr (space group Im-3m) and F₂ molecules.", "Magnetism: undecided, since the lowest states are too close to rank with confidence. One has opposed spins and no net moment, and the results here are for another, which is ferromagnetic, with a net moment of 4.00 μB per formula unit (μ₀M = 1.095 T). The moments within atomic spheres, whose radii are about 0.4 of each atom's shortest bond and so grow with it, are Cr 3.13 μB.", "This is the lowest state found from 11 collinear starts. On the structure relaxed from parallel spins, rougher runs with fewer k-points give the states these energies in meV per Cr, by the share of Cr–Cr pairs that are opposed: parallel, 0; none at 3.66 Å, half at 3.69 Å and none at 4.80 Å, +1.9; none at 3.66 Å, half at 3.69 Å and all at 4.80 Å, +2.0; half at 3.66 Å, half at 3.69 Å and none at 4.80 Å, +2.3; all at 3.66 Å, all at 3.69 Å and none at 4.80 Å, +4.5. With each relaxed and with the full k-points, the best other state of short period (none at 3.66 Å, all at 3.69 Å and none at 4.80 Å) lies 1.8 meV per Cr higher. An order that turns over less often, as with two layers up and two down, or unevenly, as with one spin in four, lies closer to parallel spins, at +1.3 meV per Cr with the full k-points, but isn't counted as the best other state. At least one more order whose period is longer than the shortest in its direction lies closer too, and isn't counted either. The gap depends on the order: in BEEF-vdW and on the same k-points, the other state, with opposed spins and no net moment, has a gap that is 0.34 eV wider. In the rougher runs, an opposed order at +4.5 meV per Cr has a gap in BEEF-vdW that is 0.52 eV wider than parallel spins'. The list leaves out further states, from +3.5 up.", "Band gap (BEEF-vdW): 0.96 eV, indirect, from the zone-boundary point k = (0, 0.5, 0.5) to a point near k = (0.27, 0, −0.07). Both edges belong to the majority spin. The least direct gap within one spin is 1.03 eV, at a point near k = (0.15, 0, −0.04). Here k is in the reciprocal axes of the conventional cell."]}, "run_times": {"this_calculation": ["VASP, BEEF-vdW single point, 14 runs (spin-polarised): from 45 s (6 atoms, 60 k-points, light settings) to 2.2 min (12 atoms, 48 k-points, light settings) on 16 vCPUs, summing to 20 min.", "VASP, BEEF-vdW single point (24 atoms, 32 k-points, spin-polarised, light settings): 4.4 min on 32 vCPUs (AMD EPYC).", "The learned potential PET-OMat, finite-difference Hessian to precondition DFT's relaxation, 7 runs: from 6 s (6 atoms) to 11 s (12 atoms) on 4 vCPUs (AMD EPYC), summing to 63 s.", "VASP, BEEF-vdW relaxation, 7 runs (spin-polarised): from 4.5 min (6 atoms, 60 k-points, 4 steps) to 8.2 min (12 atoms, 120 k-points, 3 steps) on 16 vCPUs, summing to 44 min.", "VASP, BEEF-vdW single point with band energies (6 atoms, 240 k-points, bands at 440 k-points, spin-polarised): 5.5 min on 16 vCPUs (AMD EPYC).", "Together these used 21 vCPU-hours."]}}